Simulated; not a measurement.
{"formula": "BaSrCu3CmO7", "space_group": "Pmm2", "property": "band gap", "method": {"name": "HSE06, without phonons or spin–orbit coupling", "program": "dft", "known_error": "In our tests HSE06 left no gap in two magnets that are measured to have one of about 1 eV or more."}, "notes": ["The calculation keeps the crystal's symmetry, so it could miss a gap that needs orbitals or charges to order, or atoms to pair.", "The remaining notes are on the crystal's structure and ground state.", "Nearly all the compounds of Cm from which the hull is built are copies of like elements' compounds, so a missing competing phase is likelier than usual.", "r²SCAN binds monovalent Cu in oxides too weakly against divalent Cu and the metal, by about 0.1 eV for each Cu atom in our test against measurement. So it makes Cu₂O unstable against CuO and Cu, though the real one is stable.", "Without a U, r²SCAN can turn an insulating oxide or halide with moments into a metal.", "r²SCAN can give a metal moments that are too large, or that the real one lacks, and can choose the wrong order."], "caution": "Some of these results are doubtful; see the notes after them.", "values": {"band_gap_eV": 0.0}, "structure": {"cell": {"a": 3.793, "b": 3.889, "c": 11.573}, "sites": [["Ba", "1a", 0, 0, 0], ["Sr", "1a", 0, 0, 0.3576], ["Cu", "1d", 0.5, 0.5, 0.1817], ["Cu", "1d", 0.5, 0.5, 0.5212], ["Cu", "1d", 0.5, 0.5, 0.8264], ["Cm", "1a", 0, 0, 0.6737], ["O", "1b", 0, 0.5, 0.545], ["O", "1b", 0, 0.5, 0.8013], ["O", "1c", 0.5, 0, 0.1884], ["O", "1c", 0.5, 0, 0.5423], ["O", "1c", 0.5, 0, 0.8029], ["O", "1d", 0.5, 0.5, 0.0217], ["O", "1d", 0.5, 0.5, 0.3403]], "relaxed_in": "r²SCAN", "starting_structure": "a guess, made by putting other elements into another crystal's structure, with its cell estimated from like compounds, by learned potentials and a fit to DFT's volumes"}, "ground_state": {"method": "r²SCAN", "program": "dft", "energy_above_hull_meV_per_atom": 21, "band_gap_eV": 0.0, "band_gap_with_spin_orbit_eV": 0.0, "magnetic_order": "antiferromagnetic"}, "notes_on_the_results": {"notes": ["HSE06's state is the lower of two that were found with the d or f orbitals filled differently, by 2 meV per atom.", "The remaining notes are on the crystal's structure and ground state.", "One compound that might be among its lowest competing phases, Ba₈Sr₂Cu₁₅Cm₅O₃₅ (structure by analogy, space group Pmm2, with 65 atoms in its primitive cell), went uncalculated, so the energy above the hull may be too low."]}, "run_times": {"this_property": ["HSE06 single point with band energies, 2 runs (26 atoms, 56 k-points, bands at 9 k-points, spin-polarised): 18 to 81 min each on 32 vCPUs.", "PBEsol+U single point, 3 runs (26 atoms, 8 k-points, spin-polarised): 75 s to 2.3 min each on 4 vCPUs (Intel Xeon), summing to 4.8 min.", "PBEsol+U search for the lowest filling of the orbitals (26 atoms, 8 k-points, spin-polarised, light settings): 3.2 min on 4 vCPUs (Intel Xeon).", "Together these used 53 vCPU-hours."]}}